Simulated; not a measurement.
{"formula": "Cu2CoSnS4", "space_group": "I-42m", "property": "formation and cohesive energy", "units": {"formation energy": "eV per atom", "cohesive energy": "eV per atom"}, "notes": ["The measured volume is a single paper's, mostly at room temperature, and other papers' can differ from it by 1 or 2%.", "These energies are for 0 K, without zero-point motion, and without spin–orbit coupling unless their method names it.", "The starting structure is a measured one from the Crystallography Open Database, with 8 atoms in the primitive cell.", "Each ground state has the lowest of a few collinear magnetic orders, which needn't be the real crystal's.", "A method without structure_from relaxed the crystal itself. Its time sums all of its runs on this crystal, with any search of magnetic orders. A method with structure_from starts from that ground state, whose runs its time leaves out, and so does one with relaxed_again_from, which then relaxes the crystal by its own method. Runs on elements and free atoms, which many crystals share, are mostly left out too. Machines differ, so like runs' times can differ severalfold. K-points are counted before symmetry."], "notes_on_several_methods": [{"methods": ["LDA", "BLYP", "PBEsol", "optB86b-vdW", "optB88-vdW", "PBE+D3", "rev-vdW-DF2", "rVV10", "vdW-DF-cx", "vdW-DF2", "vdW-DF3-opt2"], "note": "The ground state's runs didn't search the filling of the open d or f shell, so a state of lower energy, perhaps with a gap, may have been missed."}], "calculated": {"the local density approximation": [{"method": "LDA", "program": "our DFT code", "notes": ["Its PAW files were made for PBE, and in tests two programs' LDA formation energies typically differed by 0.01 eV per atom, and by 0.02 in oxides."], "values": {"formation energy": -0.356}, "magnetic_order": "antiferromagnetic", "vCPU_hours": 1.7, "longest_run": "Our DFT code, LDA single point (16 atoms, 294 k-points, spin-polarised): 71 s on 4 vCPUs (Intel Xeon)"}], "GGAs": [{"method": "BLYP", "program": "our DFT code", "values": {"formation energy": -0.365}, "magnetic_order": "antiferromagnetic", "vCPU_hours": 1.1, "longest_run": "Our DFT code, BLYP single point with band energies (16 atoms, 300 k-points, bands at 183 k-points, spin-polarised): 81 s on 16 vCPUs (AMD EPYC)"}, {"method": "PBE", "program": "VASP 6.6.1", "values": {"formation energy": -0.324}, "magnetic_order": "antiferromagnetic"}, {"method": "PBE", "program": "our DFT code", "values": {"formation energy": -0.327}, "magnetic_order": "antiferromagnetic", "vCPU_hours": 1.3, "longest_run": "Our DFT code, PBE single point (16 atoms, 100 k-points, spin-polarised, light settings): 50 s on 4 vCPUs (Intel Xeon)"}, {"method": "PBEsol", "program": "our DFT code", "values": {"formation energy": -0.338}, "magnetic_order": "antiferromagnetic", "vCPU_hours": 1.5, "longest_run": "Our DFT code, PBEsol single point with band energies (16 atoms, 300 k-points, bands at 238 k-points, spin-polarised): 94 s on 16 vCPUs (Intel Xeon)"}, {"method": "PBEsol", "program": "VASP 6.6.1", "values": {"formation energy": -0.334}, "magnetic_order": "antiferromagnetic"}, {"method": "revPBE", "program": "our DFT code", "values": {"formation energy": -0.282}, "magnetic_order": "antiferromagnetic", "vCPU_hours": 1.5, "longest_run": "Our DFT code, revPBE single point with band energies (16 atoms, 300 k-points, bands at 141 k-points, spin-polarised): 2.8 min on 16 vCPUs (Intel Xeon)"}, {"method": "RPBE", "program": "our DFT code", "values": {"formation energy": -0.279}, "magnetic_order": "antiferromagnetic", "vCPU_hours": 0.95, "longest_run": "Our DFT code, RPBE relaxation (8 atoms, 245 k-points, spin-polarised, 6 steps): 52 s on 4 vCPUs (Intel Xeon)"}], "GGAs with dispersion forces": [{"method": "BEEF-vdW", "program": "VASP 6.6.1", "values": {"formation energy": -0.337}, "magnetic_order": "antiferromagnetic"}, {"method": "optB86b-vdW", "program": "VASP 6.6.1", "values": {"formation energy": -0.346}, "magnetic_order": "antiferromagnetic"}, {"method": "optB88-vdW", "program": "VASP 6.6.1", "values": {"formation energy": -0.384}, "magnetic_order": "antiferromagnetic"}, {"method": "PBE+D3", "program": "our DFT code", "caution": "Some of these results are doubtful; see the notes after them.", "values": {"formation energy": -0.334}, "magnetic_order": "antiferromagnetic", "vCPU_hours": 1.2, "longest_run": "Our DFT code, PBE+D3 single point (16 atoms, 128 k-points, spin-polarised, light settings): 68 s on 4 vCPUs (Intel Xeon)", "notes_on_the_results": {"notes": ["D3's coefficients change steeply with this crystal's size, which may have given it a false cell, energy, modulus or magnetic order."]}}, {"method": "rev-vdW-DF2", "program": "VASP 6.6.1", "values": {"formation energy": -0.357}, "magnetic_order": "antiferromagnetic"}, {"method": "revPBE+D3", "program": "our DFT code", "caution": "Some of these results are doubtful; see the notes after them.", "values": {"formation energy": -0.315}, "magnetic_order": "antiferromagnetic", "vCPU_hours": 1.3, "longest_run": "Our DFT code, revPBE+D3 single point with band energies (16 atoms, 300 k-points, bands at 142 k-points, spin-polarised): 59 s on 16 vCPUs (AMD EPYC)", "notes_on_the_results": {"notes": ["D3's coefficients change steeply with this crystal's size, which may have given it a false cell, energy, modulus or magnetic order."]}}, {"method": "rVV10", "program": "VASP 6.6.1", "values": {"formation energy": -0.367}, "magnetic_order": "antiferromagnetic"}, {"method": "vdW-DF-cx", "program": "VASP 6.6.1", "values": {"formation energy": -0.329}, "magnetic_order": "antiferromagnetic"}, {"method": "vdW-DF2", "program": "VASP 6.6.1", "values": {"formation energy": -0.43}, "magnetic_order": "antiferromagnetic"}, {"method": "vdW-DF3-opt2", "program": "VASP 6.6.1", "values": {"formation energy": -0.358}, "magnetic_order": "antiferromagnetic"}], "meta-GGAs": [{"method": "LAK", "program": "VASP 6.6.1", "values": {"formation energy": -0.531}, "magnetic_order": "antiferromagnetic"}, {"method": "MS2", "program": "VASP 6.6.1", "values": {"formation energy": -0.335}, "magnetic_order": "antiferromagnetic", "notes_on_the_results": {"notes": ["Its formation energy is from fcc Cu (space group Fm-3m), ferromagnetic fcc Co (space group Fm-3m, not its usual form), white Sn (space group I4_1/amd; MS2 puts this form 101 meV per atom lower than grey Sn) and orthorhombic S₈ (space group Fddd)."]}}, {"method": "OFR2", "program": "VASP 6.6.1", "notes": ["In our tests this functional took one or more elements, which it isn't run on, to energies that seem too low by over 0.1 eV per atom. A compound could do the same."], "values": {"formation energy": -0.389}, "magnetic_order": "antiferromagnetic"}, {"method": "r²SCAN", "program": "our DFT code", "values": {"formation energy": -0.467, "cohesive energy": 3.92}, "magnetic_order": "antiferromagnetic", "vCPU_hours": 0.76, "longest_run": "Our DFT code, r²SCAN single point with band energies (16 atoms, 128 k-points, bands at 143 k-points, spin-polarised): 54 s on 16 vCPUs (AMD EPYC)"}, {"method": "r²SCAN", "program": "VASP 6.6.1", "values": {"formation energy": -0.473, "cohesive energy": 3.9}, "magnetic_order": "antiferromagnetic"}, {"method": "r²SCAN", "program": "ABINIT 10.8.3", "values": {"formation energy": -0.469}, "magnetic_order": "antiferromagnetic"}, {"method": "r²SCAN+D3", "program": "our DFT code", "values": {"formation energy": -0.463}, "magnetic_order": "antiferromagnetic", "vCPU_hours": 0.72, "longest_run": "Our DFT code, r²SCAN+D3 single point with band energies (16 atoms, 144 k-points, bands at 143 k-points, spin-polarised): 47 s on 16 vCPUs (AMD EPYC)"}, {"method": "r²SCAN+D4", "program": "our DFT code", "values": {"formation energy": -0.471}, "magnetic_order": "antiferromagnetic", "vCPU_hours": 1.0, "longest_run": "Our DFT code, r²SCAN+D4 single point with band energies (16 atoms, 144 k-points, bands at 143 k-points, spin-polarised): 90 s on 16 vCPUs (Intel Xeon)"}, {"method": "r²SCAN+rVV10", "program": "our DFT code", "values": {"formation energy": -0.466, "cohesive energy": 4.09}, "magnetic_order": "antiferromagnetic", "vCPU_hours": 1.1, "longest_run": "Our DFT code, r²SCAN+rVV10 single point with band energies (16 atoms, 144 k-points, bands at 41 k-points, spin-polarised): 67 s on 16 vCPUs (Intel Xeon)", "notes_on_the_results": {"notes": ["Its formation energy is from fcc Cu (space group Fm-3m), ferromagnetic fcc Co (space group Fm-3m, lower in r²SCAN+rVV10 than its usual form), grey Sn (space group Fd-3m) and orthorhombic S₈ (space group Fddd)."]}}, {"method": "r²SCAN+rVV10, corrected for spin–orbit coupling", "program": "our DFT code", "structure_from": "r²SCAN+rVV10", "spin_orbit_shift_from": {"formation energy": "r²SCAN+rVV10+SOC in our DFT code"}, "values": {"formation energy": -0.464}, "vCPU_hours": 0.75, "longest_run": "Our DFT code, r²SCAN+rVV10+SOC single point with band energies (16 atoms, 60 k-points, bands at 10 k-points): 2.8 min on 16 vCPUs (AMD EPYC)", "notes_on_the_results": {"notes": ["Its formation energy is from fcc Cu (space group Fm-3m), ferromagnetic fcc Co (space group Fm-3m, lower in r²SCAN+rVV10 than its usual form), grey Sn (space group Fd-3m) and orthorhombic S₈ (space group Fddd)."]}}, {"method": "r²SCAN, corrected for spin–orbit coupling", "program": "our DFT code", "structure_from": "r²SCAN", "spin_orbit_shift_from": {"formation energy": "r²SCAN+SOC in our DFT code"}, "values": {"formation energy": -0.465}, "vCPU_hours": 0.43, "longest_run": "Our DFT code, r²SCAN+SOC single point with band energies (16 atoms, 60 k-points, bands at 10 k-points): 97 s on 16 vCPUs (AMD EPYC)"}], "hybrid functionals": [{"method": "B3LYP", "program": "our DFT code", "values": {"formation energy": -0.569}, "magnetic_order": "antiferromagnetic", "vCPU_hours": 5.2, "longest_run": "Our DFT code, B3LYP single point (16 atoms, 32 k-points, spin-polarised): 4.3 min on 16 vCPUs (Intel Xeon)"}, {"method": "HSE06", "program": "our DFT code", "values": {"formation energy": -0.569}, "magnetic_order": "antiferromagnetic", "vCPU_hours": 4.2, "longest_run": "Our DFT code, HSE06 single point (16 atoms, 32 k-points, spin-polarised): 3.6 min on 16 vCPUs (AMD EPYC)"}, {"method": "HSE06+D3", "program": "our DFT code", "caution": "Some of these results are doubtful; see the notes after them.", "values": {"formation energy": -0.561}, "magnetic_order": "antiferromagnetic", "vCPU_hours": 5.1, "longest_run": "Our DFT code, HSE06+D3 single point (16 atoms, 32 k-points, spin-polarised): 4.0 min on 16 vCPUs (AMD EPYC)", "notes_on_the_results": {"notes": ["D3's coefficients change steeply with this crystal's size, which may have given it a false cell, energy, modulus or magnetic order."]}}, {"method": "HSEsol", "program": "our DFT code", "values": {"formation energy": -0.566}, "magnetic_order": "antiferromagnetic", "vCPU_hours": 14, "longest_run": "Our DFT code, HSEsol relaxation (16 atoms, 32 k-points, spin-polarised, 4 steps): 27 min on 16 vCPUs (Intel Xeon)"}, {"method": "PBE0", "program": "our DFT code", "values": {"formation energy": -0.579}, "magnetic_order": "antiferromagnetic", "vCPU_hours": 5.4, "longest_run": "Our DFT code, PBE0 single point (16 atoms, 32 k-points, spin-polarised): 4.6 min on 16 vCPUs (AMD EPYC)"}, {"method": "r²SCAN0", "program": "our DFT code", "values": {"formation energy": -0.682}, "magnetic_order": "antiferromagnetic", "vCPU_hours": 6.1, "longest_run": "Our DFT code, r²SCAN0 relaxation (16 atoms, 32 k-points, spin-polarised, 5 steps): 6.1 min on 16 vCPUs (Intel Xeon)", "notes_on_the_results": {"notes": ["Its formation energy is from fcc Cu (space group Fm-3m), hcp Co (space group P6_3/mmc, antiferromagnetic in the lowest state that our search found in r²SCAN0, unlike the real metal), grey Sn (space group Fd-3m) and orthorhombic S₈ (space group Fddd)."]}}, {"method": "r²SCANh", "program": "our DFT code", "values": {"formation energy": -0.549}, "magnetic_order": "antiferromagnetic", "vCPU_hours": 5.1, "longest_run": "Our DFT code, r²SCANh single point with band energies (16 atoms, 24 k-points, bands at 7 k-points, spin-polarised): 5.5 min on 16 vCPUs (Intel Xeon)"}, {"method": "HSE06, corrected for spin–orbit coupling", "program": "our DFT code", "structure_from": "HSE06", "spin_orbit_shift_from": {"formation energy": "r²SCAN+SOC in our DFT code"}, "values": {"formation energy": -0.567}, "vCPU_hours": 0.45, "longest_run": "Our DFT code, r²SCAN+SOC single point with band energies (16 atoms, 50 k-points, bands at 9 k-points): 1.7 min on 16 vCPUs (AMD EPYC)"}]}, "without_a_value": [{"methods": ["SCAN in VASP"], "why": "Our set-up doesn't run it."}, {"methods": ["AM05 in VASP"], "why": "It ran, and gave no value of this that we count. Its report says: Elemental S couldn't be calculated in AM05, so there is no formation energy."}, {"methods": ["PBE+U in our DFT code"], "why": "It ran, and gave no value of this that we count."}, {"methods": ["revTPSS in VASP"], "why": "Our set-up doesn't run it."}, {"methods": ["r²SCAN-L in VASP"], "why": "Our set-up doesn't run it."}], "notes_on_the_results": {"notes_on_several_methods": [{"methods": ["r²SCAN", "r²SCAN, corrected for spin–orbit coupling"], "note": "Its formation energy is from fcc Cu (space group Fm-3m), ferromagnetic fcc Co (space group Fm-3m, lower in r²SCAN than its usual form), grey Sn (space group Fd-3m) and orthorhombic S₈ (space group Fddd)."}]}}